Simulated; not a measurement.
{"formula": "MgCu2In", "space_group": "Fm-3m", "property": "Bader charges", "method": {"name": "r²SCAN, with Bader's analysis of the density", "program": "our DFT code", "known_error": "In our tests on over 100 crystals, our DFT code's and VASP's mean charges of an element differed by 0.01 e in the median, and by about 0.3 e at most, in perchlorates, where our DFT code's match a calculation with all the electrons."}, "notes": ["A Bader charge is not an oxidation state: in a salt it's usually smaller, and in an alloy it also counts how the atoms share the space.", "Our own script averages the atoms' charges, and gives any maximum of the density on a bond between two like atoms of a non-metal or metalloid to those atoms.", "Electrons between the atoms, as in an electride, count as an atom's unless the density has a maximum there."], "values": {"mean_charges_e": {"Mg": 1.59, "Cu": -0.69, "In": -0.21}, "mean_basin_volumes_Å3": {"Mg": 5.7, "Cu": 17.9, "In": 20.9}}, "structure": {"cell": {"a": 6.296}, "sites": [["Mg", "4a", 0, 0, 0], ["Cu", "8c", 0.25, 0.25, 0.25], ["In", "4b", 0.5, 0.5, 0.5]], "relaxed_in": "r²SCAN", "starting_structure": "a calculated one from the Alexandria database"}, "ground_state": {"method": "r²SCAN", "program": "our DFT code", "energy_above_hull_meV_per_atom": 32, "magnetic_order": "none"}, "notes_on_the_results": {"notes": ["The remaining notes are on the crystal's structure and ground state.", "Another structure of this formula, one from Alexandria in space group P6_3/mmc, lies 12 meV per atom below the crystal."]}, "run_times": {"this_property": ["Our DFT code, r²SCAN single point with Bader charges (4 atoms, 15×15×15 k-mesh): 16 s on 4 vCPUs (Intel Xeon)."]}}